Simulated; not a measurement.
{"formula": "BaZnF4", "space_group": "Cmc2_1", "property": "the elastic constants, and the bulk, shear and Young's moduli", "method": {"name": "small strains, starting from the crystal as relaxed in SCAN", "program": "VASP 6.6.1", "run_in": "SCAN", "as_run": ["VASP strained the relaxed crystal, in SCAN."], "by_quantity": ["bulk modulus: SCAN, Hill's mean"], "in_general": "The cell is strained slightly along each independent direction, its atoms are relaxed, and the elastic constants are read from the stresses, in the ground state's own method and magnetic order. The moduli are Hill's means for a dense polycrystal at 0 K. They say how a perfect crystal gives at first, and nothing of when it yields or breaks. Our DFT code, VASP or ABINIT gives the forces and stresses, and our own scripts fit the constants to them. Outside our DFT code they also relax the atoms, and they correct VASP's stress for its cutoff."}, "notes": ["VASP strained the relaxed crystal, in SCAN."], "values": {"bulk_modulus_in_GPa": 63, "shear_modulus_in_GPa": 28, "Young's_modulus_in_GPa": 73}, "structure": {"cell": {"a": 4.21, "b": 14.41, "c": 5.793}, "sites": [["Ba", "4a", 0, 0.1456, 0], ["Zn", "4a", 0, 0.4114, 0.0359], ["F", "4a", 0, 0.078, 0.5451], ["F", "4a", 0, 0.3009, 0.2402], ["F", "4a", 0, 0.3299, 0.7658], ["F", "4a", 0, 0.4723, 0.3589]], "relaxed_in": "SCAN", "starting_structure": "a measured one from the Crystallography Open Database"}, "notes_on_the_results": {"notes": ["Elastic constants in GPa (atoms relaxed under strains of about 1%, x along a and y in the plane of a and b): C₁₁ = 143, C₁₂ = 46.1, C₁₃ = 69.3, C₂₂ = 81.5, C₂₃ = 34.8, C₃₃ = 84.2, C₄₄ = 20.6, C₅₅ = 44.9, C₆₆ = 30.5.", "A polycrystal, by Hill's mean: bulk modulus 63.2 GPa, shear modulus 28.1 GPa, Young's modulus 73.4 GPa, Poisson's ratio 0.31."]}, "run_times": {"this_calculation": ["The learned potential PET-OMat, finite-difference Hessian to precondition DFT's relaxation, 7 runs (12 atoms): 7 to 11 s each on 4 vCPUs (AMD EPYC), summing to 67 s.", "VASP, SCAN relaxation in a fixed cell for the elastic constants, 7 runs (12 atoms, 135 k-points): from 3.9 min (2 steps) to 24 min (7 steps) on 16 vCPUs, summing to 87 min.", "Together these used 23 vCPU-hours."]}}